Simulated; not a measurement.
{"series": "The resistance of the Σ37 (610)[001] symmetric tilt boundary in cubic conductors", "what_changes": "the conductor, and with it any crystal structure and the boundary's lowest form, such as which element lies on its plane", "about": "These values are gathered from the members' own records, and the series may have further members that aren't given here. A pair of members is compared in the methods that have both. The methods disagree on it if two put it in opposite orders, each by more than any stated margin, and it's otherwise too close to tell if one is within that margin. Signs are counted likewise. A percentage is null where the mean size is within the margin. Agreement between methods doesn't show that they're right.", "quantities": [{"quantity": "the specific resistance at 300 K, in fΩ m²", "methods_and_checks": [{"for": ["Cu (fcc)", "Ag (fcc)", "Al (fcc)", "Mo (bcc)", "Rh (fcc)"], "about": "Landauer transmission from plane-wave DFT, in r²SCAN, PBEsol and LAK (the meta-GGA of Lebeda, Aschebrock and Kümmel), across one flat, ordered boundary that r²SCAN relaxed from potentials' proposals. The resistance leaves out the perfect crystals' ballistic one. This method missed its lab check. As a share of what measured polycrystals show for each boundary crossed, which is itself uncertain by up to twofold, the median resistance of clean coincidence boundaries was about 90% in Al, 20% in Cu and 20% in Ni. Against less certain measurements it was about 50% in Au and 80% in Mo. Aluminium's coherent twin resisted 9 times as much as in its one measurement, in each of two programs. Earlier studies by this method missed too, as real boundaries in bulk metals resisted more than the calculated ones."}, {"for": ["Au (fcc)", "Ir (fcc)", "W (bcc)"], "about": "Landauer transmission from plane-wave DFT, in r²SCAN, PBEsol, LAK (the meta-GGA of Lebeda, Aschebrock and Kümmel) and PBEsol+SOC (with spin–orbit coupling), across one flat, ordered boundary that r²SCAN relaxed from potentials' proposals. The resistance leaves out the perfect crystals' ballistic one. This method missed its lab check. As a share of what measured polycrystals show for each boundary crossed, which is itself uncertain by up to twofold, the median resistance of clean coincidence boundaries was about 90% in Al, 20% in Cu and 20% in Ni. Against less certain measurements it was about 50% in Au and 80% in Mo. Aluminium's coherent twin resisted 9 times as much as in its one measurement, in each of two programs. Earlier studies by this method missed too, as real boundaries in bulk metals resisted more than the calculated ones."}, {"for": ["CoAl (CsCl type)"], "about": "The resistance leaves out the perfect crystals' ballistic one. We found no usable measurement of the resistance of a boundary or fault in such a compound. On elemental metals' clean boundaries this method missed its lab check, as in earlier studies, since real polycrystals resisted up to several times as much."}, {"for": ["IrAl (CsCl type)"], "about": "Landauer transmission from plane-wave DFT, in r²SCAN, PBEsol, LAK (the meta-GGA of Lebeda, Aschebrock and Kümmel) and PBEsol+SOC (with spin–orbit coupling), across one flat, ordered boundary that r²SCAN relaxed from potentials' proposals. The resistance leaves out the perfect crystals' ballistic one. We found no usable measurement of the resistance of a boundary or fault in such a compound. On elemental metals' clean boundaries this method missed its lab check, as in earlier studies, since real polycrystals resisted up to several times as much."}, {"for": ["NiAl (CsCl type)", "RhAl (CsCl type)", "TiN (rock salt)"], "about": "Landauer transmission from plane-wave DFT, in r²SCAN, PBEsol and LAK (the meta-GGA of Lebeda, Aschebrock and Kümmel), across one flat, ordered boundary that r²SCAN relaxed from potentials' proposals. The resistance leaves out the perfect crystals' ballistic one. We found no usable measurement of the resistance of a boundary or fault in such a compound. On elemental metals' clean boundaries this method missed its lab check, as in earlier studies, since real polycrystals resisted up to several times as much."}, {"for": ["Pd (fcc)"], "about": "The resistance leaves out the perfect crystals' ballistic one. This method missed its lab check. As a share of what measured polycrystals show for each boundary crossed, which is itself uncertain by up to twofold, the median resistance of clean coincidence boundaries was about 90% in Al, 20% in Cu and 20% in Ni. Against less certain measurements it was about 50% in Au and 80% in Mo. Aluminium's coherent twin resisted 9 times as much as in its one measurement, in each of two programs. Earlier studies by this method missed too, as real boundaries in bulk metals resisted more than the calculated ones."}, {"for": ["Pt (fcc)"], "about": "The resistance leaves out the perfect crystals' ballistic one. This method missed its lab check. As a share of what measured polycrystals show for each boundary crossed, which is itself uncertain by up to twofold, the median resistance of clean coincidence boundaries was about 90% in Al, 20% in Cu and 20% in Ni. Against less certain measurements it was about 50% in Au and 80% in Mo. Aluminium's coherent twin resisted 9 times as much as in its one measurement, in each of two programs. Earlier studies by this method missed too, as real boundaries in bulk metals resisted more than the calculated ones."}, {"for": ["RuAl (CsCl type)"], "about": "Landauer transmission from plane-wave DFT, in r²SCAN, PBEsol and LDA, across one flat, ordered boundary that r²SCAN relaxed from potentials' proposals. The resistance leaves out the perfect crystals' ballistic one. We found no usable measurement of the resistance of a boundary or fault in such a compound. On elemental metals' clean boundaries this method missed its lab check, as in earlier studies, since real polycrystals resisted up to several times as much."}], "members": [{"member": "Cu (fcc)", "r²SCAN": 0.0933, "PBEsol": 0.0928, "LAK": 0.0967}, {"member": "Ag (fcc)", "r²SCAN": 0.0819, "PBEsol": 0.0885, "LAK": 0.0781}, {"member": "Al (fcc)", "r²SCAN": 0.275, "PBEsol": 0.253, "LAK": 0.277}, {"member": "Au (fcc)", "note": "Few or none of the search's random starts led straight to this form, so a lower one may well exist.", "r²SCAN": 0.183, "PBEsol": 0.198, "LAK": 0.169, "PBEsol+SOC": 0.224}, {"member": "CoAl (CsCl type)"}, {"member": "Ir (fcc)", "note": "In PBEsol+SOC: the program didn't reach its target for the k-points. In the transmission's longer slab r²SCAN leaves a force of 0.13 eV/Å on a relaxed atom.", "r²SCAN": 0.482, "PBEsol": 0.475, "LAK": 0.505, "PBEsol+SOC": 0.51}, {"member": "IrAl (CsCl type)", "note": "In the transmission's longer slab r²SCAN leaves a force of 0.17 eV/Å on a relaxed atom.", "r²SCAN": 4.92, "PBEsol": 4.49, "LAK": 5.95, "PBEsol+SOC": 4.7}, {"member": "Mo (bcc)", "r²SCAN": 0.508, "PBEsol": 0.488, "LAK": 0.538}, {"member": "NiAl (CsCl type)", "r²SCAN": 0.475, "PBEsol": 0.458, "LAK": 0.499}, {"member": "Pd (fcc)"}, {"member": "Pt (fcc)"}, {"member": "Rh (fcc)", "r²SCAN": 0.295, "PBEsol": 0.302, "LAK": 0.285}, {"member": "RhAl (CsCl type)", "r²SCAN": 2.01, "PBEsol": 1.94, "LAK": 2.13}, {"member": "RuAl (CsCl type)", "note": "In PBEsol and LDA: the program warned of lost moment.", "r²SCAN": 0.604, "PBEsol": 0.579, "LDA": 0.579}, {"member": "TiN (rock salt)", "note": "In the transmission's longer slab r²SCAN leaves a force of 0.21 eV/Å on a relaxed atom.", "r²SCAN": 1.63, "PBEsol": 1.6, "LAK": 1.62}, {"member": "W (bcc)", "note": "In the transmission's longer slab r²SCAN leaves a force of 0.11 eV/Å on a relaxed atom.", "r²SCAN": 0.723, "PBEsol": 0.671, "LAK": 0.834, "PBEsol+SOC": 0.849}]}]}